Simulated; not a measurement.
{"material": "amorphous In₆₆Al₁₆Ga₁₁Sn₇ oxide", "nominal_atomic_percent": {"Al": 6.31, "Ga": 4.34, "In": 26.04, "O": 60.55, "Sn": 2.76}, "how_its_cells_were_made": "The learned potential PET-MAD-S 1.6 cooled 6 melts of about 100 atoms (starting temperature 3200 to 3600 K) at 69 to 79 K/ps, with its pressure corrected to DFT's, to 45% of their starting temperature, and then to 300 K in a few ps. VASP, in r²SCAN+rVV10 without spin, then relaxed each glass's atoms and volume at 0 K. Springs kept the hot anions from pairing. So fast a quench leaves more disorder than a real glass has, and the composition may really crystallise or unmix.", "cell": "Number 3 of 6. One cell's values scatter about the glass's.", "atoms_in_the_cell": {"Al": 6, "Ga": 4, "In": 26, "O": 60, "Sn": 3}, "structure": {"method": "A learned potential's quench, last relaxed in r²SCAN+rVV10 by our DFT code.", "cubic_cell_side_angstrom": 10.943, "positions_angstrom": {"Al": [[8.2, 6.06, 4.04], [6.53, 9.4, 7.4], [6.99, 10.24, 10.31], [6.57, 4.13, 8.87], [9.78, 3.75, 1.86], [6.54, 3.1, 6.16]], "Ga": [[3.78, 6.33, 0.27], [0.69, 7.12, 8.08], [5.82, 1.35, 8.62], [6.77, 5.38, 1.48]], "In": [[3.67, 8.86, 8.84], [9.44, 5.32, 10.25], [1.62, 9.12, 0.93], [0.87, 9.76, 6.6], [9.83, 9.69, 9.7], [8.97, 8.1, 1.59], [4.59, 3.08, 0.32], [1.48, 1.78, 1.35], [2.17, 1.14, 9.16], [8.17, 6.23, 7.33], [7.84, 0.16, 1.91], [4.45, 5.1, 4.75], [3.51, 5.25, 8.25], [9.52, 1.55, 6.64], [9.32, 1.99, 9.91], [1.16, 3.48, 4.42], [4.35, 10.76, 0.5], [3.2, 1.92, 6.28], [7.31, 2.91, 3.31], [10.87, 6.53, 4.92], [1.46, 5.44, 1.73], [3.7, 8.1, 5.72], [10.55, 0.57, 3.55], [8.85, 9.09, 4.93], [5.91, 0.2, 5.03], [6.52, 7.33, 10.06]], "O": [[7.39, 10.16, 6.06], [6.22, 3.65, 1.49], [6.59, 0.99, 3.29], [4.17, 6.89, 9.48], [2.32, 7.19, 0.96], [1.31, 5.5, 3.8], [10.62, 8.71, 0.48], [0.57, 3.32, 2.35], [8.99, 5.59, 5.57], [4.02, 0.92, 4.67], [2.6, 10.13, 10.22], [5.47, 6.61, 0.87], [10.24, 10.88, 5.52], [4.29, 1.37, 9.67], [9.25, 9.95, 3.02], [5.37, 9.24, 10.22], [7.46, 5.52, 9.37], [6.29, 0.48, 0.49], [7.33, 7.62, 4.84], [1.11, 10.8, 2.17], [10.42, 8.23, 5.99], [3.47, 9.66, 2.04], [7.17, 2.5, 9.1], [9.25, 1.91, 2.54], [6.99, 8.92, 2.07], [9.93, 3.69, 8.7], [9.5, 7.16, 3.4], [6.8, 10.72, 8.6], [2.31, 8.09, 7.38], [5.86, 3.63, 4.65], [4.79, 9.38, 7.15], [7.04, 7.84, 7.97], [0.68, 1.73, 10.43], [8.95, 3.45, 0.34], [1.55, 5.6, 9.03], [2.2, 0.36, 7.28], [8.67, 4.49, 3.08], [10.53, 5.3, 1.08], [4.15, 6.94, 3.89], [8.09, 6.39, 0.71], [4.94, 9.38, 4.37], [7.9, 2.19, 5.59], [0.86, 5.79, 6.62], [2.08, 9.32, 4.86], [8.03, 8.79, 10.39], [4.92, 4.16, 9.45], [3.2, 4.64, 0.81], [6.71, 4.49, 7.16], [8.71, 0.18, 10.86], [4.23, 6.13, 6.54], [2.41, 3.14, 8.02], [9.89, 0.62, 8.41], [3.51, 1.62, 1.36], [5.38, 1.86, 6.86], [9.88, 6.54, 8.6], [0.34, 8.96, 8.53], [3.02, 3.69, 5.26], [0.09, 2.99, 6.16], [1.49, 1.37, 4.16], [6.6, 5.96, 3.22]], "Sn": [[2.81, 10.7, 3.63], [0.63, 4.16, 7.76], [5.88, 7.91, 3.37]]}}, "density": {"method": "The volume that VASP's r²SCAN+rVV10 gave after the learned potential's quench.", "known_error": "It was 4% from the measured density (root mean square) in 45 oxide glasses and dense films.", "g_per_cm3": 6.01}, "thermal_conductivity": {"method": "Calculated by the harmonic theory of Allen and Feldman, in r²SCAN+rVV10 without spin, by our plane-wave PAW DFT code. That relaxed the cell's atoms again at its volume, to 0.003 eV/Å, and found its force constants by perturbation theory, at 500 eV and Γ. They were interpolated to 4×4×4 wavevectors, with the long-ranged forces of the Born charges. A mode's diffusivity sums its couplings to the others by the heat flux, and we gave that sum's delta function a Gaussian's standard deviation of 1.1 meV, which is four spacings of the lower half of the modes. The modes have Bose–Einstein statistics, and the structure is frozen at every temperature. Anharmonicity, the long free paths of sound waves, any electrons' heat and a film's interfaces are left out.", "known_error": "It usually reads low, and it failed its check on films. For about 55 bulk oxide glasses at room temperature, it gave a median 0.8 of the measured value, and 0.65 to 1.1 for eight in ten. About a quarter of those were measured as diffusivities, which we multiplied by our own heat capacities. For 19 oxide and nitride films the median was 0.8 too, but that range was 0.5 to 1.6, and it predicted the changes between one laboratory's films no better than assuming none. In–Zn and In–Ga–Zn oxides read 0.45 to 0.75, and no oxide of Hf or Zr could be checked. Other temperatures are nearly unchecked, and the cold values can be much lower still, as Si₃N₄'s was at 100 K.", "at_300_k_w_per_m_k": 0.68, "along_x_y_and_z_at_300_k_w_per_m_k": [0.654, 0.701, 0.684], "by_temperature_w_per_m_k": {"100 K": 0.39, "150 K": 0.505, "200 K": 0.585, "250 K": 0.64, "300 K": 0.68, "400 K": 0.728, "500 K": 0.755, "600 K": 0.771}}, "dielectric_response": {"method": "Perturbation theory in r²SCAN+rVV10 by our DFT code, on a shifted 2×2×2 mesh, with the ions' part from the harmonic modes at Γ. One soft mode can dominate that part in a cell.", "known_error": "These weren't themselves checked against measurements. In 356 oxide cells both constants were a median 2% above those of a method in VASP, whose static constant erred by about 25% against measured oxides. That one was 1.6 to 1.8 times too high for five of nine films with much La or Zr, and only 0.4 to 0.6 of the four highest measured constants, those of Nb₂O₅, SrTa₂O₆, LaLuO₃ and a bismuth borate.", "electronic_dielectric_constant": 4.05, "static_dielectric_constant": 14.6, "mean_born_charges_e": {"Al": 2.71, "Ga": 2.91, "In": 3.22, "O": -2.05, "Sn": 3.79}}, "run_times": ["r²SCAN+rVV10 relaxation, perturbation theory with a field and Allen–Feldman sums in our DFT code (99 atoms): 560 s on 16 vCPUs (AMD EPYC)."]}